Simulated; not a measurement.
{"fragment": "Ti(N(CH3)2)2Cl2", "formula": "TiC4H12N2Cl2", "covered_by": "N(CH3)2*, 5 in the cell, or 3.7 a nm²", "face": "C54-TiSi₂(111)", "about": "Part of a network of reactions for the thermal atomic layer deposition of TiSi2 on itself. The slab was cut from the crystal at rev-vdW-DF2's lattice (a = 4.805, b = 8.267, c = 8.541 Å), and is 6.9 Å thick, with its lowest 42% of atoms held and Si outermost. In rev-vdW-DF2 it had the lowest surface energy of 26 endings of 9 low-index faces that aren't polar, each in its smallest cell, at chemical potentials midway between those of the film's equilibria with its two neighbouring solids. In rev-vdW-DF2's tests of this slab with Cl, CO and an adatom, a finer k-mesh than the energies' moved an energy of adsorption by up to 0.01 eV (1.1%), a wider cell (where the site was the same) by 0.006 eV (0.5%), and more held layers by 0.04 eV (3.5%), where the percentages are of those energies' mean size. The film is taken to be this form of the crystal, though it may grow in another, or be amorphous.", "method": "Plane-wave PAW DFT in our DFT code. rev-vdW-DF2 made the structures and vibrations, from starts that learned potentials proposed, and r²SCAN+rVV10, optB88-vdW and RPBE are single points on those structures. optB88-vdW is close kin to rev-vdW-DF2, so their agreement shows little. RPBE has no dispersion, so it binds large fragments too weakly, to the slab and to each other. A star marks what is adsorbed. Energies are electronic, with no zero-point energy unless they say so. PET-MAD ran with D3 dispersion. The slab is Ti24Si48, with its lowest 30 atoms held, in a cell of 1.36 nm² by 30 Å, with a dipole correction. Its k-mesh is 2×2 shifted for structures and 3×3 for energies, which are extrapolated from a Gaussian smearing of 0.2 eV. Each energy had a search for lower electronic states. rev-vdW-DF2's also tested for a magnet, and the other methods have spin only where it found one. In a bond or a structure the slab's atoms are marked (s) and the layer's (l), and z is from the slab's highest atom under the layer alone. Atoms count as bonded within 1.22 times the sum of their covalent radii plus 0.1 Å, and hollows of different stacking aren't told apart. Wavenumbers are with the slab held still, so by the reduced mass the stretch of a bond to one of its atoms is too low, by up to about half where that atom is much the lighter. The layer is held still too, so the stretch of a heavy atom's bond to one of its light atoms can be several times too low. The layer's copies are spectators, and whatever the equation names is added to them. Every structure has that same count, which stay whole on the slab but are arranged anew, and its energy is taken against the layer alone, as its own search arranged it, which needn't be the lowest way. What is added can squeeze the spectators into the rest of a small cell, which can cost more than on a wide face at this coverage. Only a metal atom that is added, bare or in a complex, may bond to spectators, and not if one of its ligands is their like. Any other bond to one counts as another species, and so as another step. Whether such a layer would form, or last at a process's temperature, isn't tested here.", "the_layer_alone_in_rev-vdW-DF2": {"copies_by_their_bonds": {"N to 1 Si and 1 Ti": 3, "N to 1 Si": 2}}, "known_errors": ["Against 9 binding energies of H, O and small molecules on Ru, Rh and Ir, derived from measurements, the mean absolute error was 0.33 eV (29% of the mean size) in rev-vdW-DF2, 0.49 (43%) in r²SCAN+rVV10, 0.33 (29%) in optB88-vdW and 0.29 (25%) in RPBE. In rev-vdW-DF2, all of them were too strong. RPBE's error is mostly that of NH₃ and two alkanes, which it binds too weakly or not at all. In rev-vdW-DF2, 7 differences between them of over 0.2 eV (0.61 on average) were 25% off, and 100% had the right sign. So rev-vdW-DF2 missed our pass mark (0.2 eV and 25%, with differences under 50% off and 85% right in sign). Trends between faces are barely tested. No measured case had a halogen, a precursor or a large ligand, or was on Mo or a compound.", "In all 26 whole reactions that were checked against tabulated enthalpies (of metal halides, carbonyls and RuO₄), all four methods put the way from the gaseous precursor to the film too far uphill, by a mean 1.6 to 1.9 eV a molecule (47% to 57% of the mean size). Their spread doesn't show this error, and how it's shared among the steps is unknown.", "That check is of clean faces. Among spectators only two values were checked, water's binding among O on Ru and CO's barrier to burning among O on Rh (with 0.44 of a layer, against the measured 0.5), and the mean absolute error was 0.18 eV (20% of the mean size) in rev-vdW-DF2, 0.33 (37%) in r²SCAN+rVV10, 0.18 (21%) in optB88-vdW and 0.27 (30%) in RPBE. These are too few for a pass.", "A lower arrangement may exist. A fragment that is no step's reactant has seldom had such a start.", "Of 161 random states and tops on covered faces, a search twice as long from another seed found one lower by over 0.1 eV for 29 (18%), by 1.12 eV at most, and only a higher one for 25. It found one for 1 of the 2 that had none.", "In 14 random cases with no spin in the narrower cells, VASP's r²SCAN+rVV10 gave the saddles' heights over their two ends within 0.008 eV of this program's on average (1.0% of their mean size), and 0.04 eV at worst."], "search": "The learned potential PET-MAD relaxed 56 starts, and then 48 changes to the lowest. The starts brought the free molecule down onto the layer or into a hole in it, or took its poses from the clean face, so a lower form may lie behind a barrier. Some were set aside, as one of the slab's atoms left its site (3 starts). Another learned potential relaxed the lowest again. DFT relaxed 5 of the proposed structures.", "reaction": "Ti(N(CH3)2)2Cl2(g) → Ti(N(CH3)2)2Cl2*", "its_energy_eV": {"covered": {"rev-vdW-DF2": -0.48, "r²SCAN+rVV10": -0.53, "optB88-vdW": -0.68, "RPBE": 0.21, "range": "0.89 eV, 187% of their mean size (0.20 eV without RPBE)", "signs": "differ, but only by RPBE's"}, "clean": {"rev-vdW-DF2": -1.73, "r²SCAN+rVV10": -1.84, "optB88-vdW": -1.83, "RPBE": 0.17}}, "rise_from_the_clean_face_eV": {"rev-vdW-DF2": 1.26, "r²SCAN+rVV10": 1.32, "optB88-vdW": 1.14, "RPBE": 0.04, "range": "1.28 eV, 136% of their mean size (0.18 eV without RPBE)", "signs": "agree"}, "in_rev-vdW-DF2": {"bonded": "it lies clear of the slab", "bonded_on_the_clean_face": "Ti to 2 Si and 1 Ti; N to 1 Si (×2)", "bonds_to_the_slab_Å": "none, and the nearest contact is 3.79 Å", "own_bonds_Å": {"Ti1–N6": 1.87, "C2–N6": 1.46, "N6–C7": 1.45, "Ti1–N15": 1.88, "C11–N15": 1.45, "N15–C16": 1.45, "Ti1–Cl20": 2.27, "Ti1–Cl21": 2.26}, "bader_charge_e": -0.1, "bader_charges_e": {"Ti1": 1.91, "C2": 0.32, "N6": -1.1, "C7": 0.34, "C11": 0.33, "N15": -1.1, "C16": 0.36, "Cl20": -0.64, "Cl21": -0.63}, "work_function_eV": {"the_layer_alone": 3.29, "with_it": 3.04}, "wavenumbers_cm-1": "16 21 32 33 37 49 69 75 88 92 100 112 125 154 183 196 204 226 229 279 301 303 327 375 433 573 594 931 943 1039 1043 1048 1055 1100 1103 1138 1153 1243 1245 1387 1390 1409 1412 1414 1417 1428 1434 1436 1440 1456 1459 2872 2876 2878 2885 2909 2918 2925 2951 2977 2985 3027 3035", "to_the_nearest_spectators_Å": ["H4–H(l) 2.26", "H8–H(l) 2.41", "Cl21–H(l) 3.18"], "structure_Å": "Ti1 0.00 0.00 5.67; C2 -0.95 2.65 5.75; H3 -0.07 2.62 6.41; H4 -0.73 3.37 4.94; H5 -1.81 3.03 6.33; N6 -1.24 1.33 5.21; C7 -2.36 1.29 4.29; H8 -2.53 0.26 3.94; H9 -3.28 1.65 4.79; H10 -2.18 1.93 3.41; C11 0.93 -1.08 8.08; H12 1.65 -0.59 8.76; H13 0.43 -1.90 8.63; H14 1.52 -1.55 7.26; N15 -0.03 -0.13 7.55; C16 -0.83 0.50 8.57; H17 -1.56 1.19 8.11; H18 -0.21 1.07 9.28; H19 -1.39 -0.25 9.15; Cl20 2.08 0.65 5.02; Cl21 -0.64 -2.01 4.84; H(l) -0.21 3.71 2.77; H(l) -4.07 -1.39 3.09; H(l) -2.04 -2.90 2.13"}, "notes": ["Ti(N(CH3)2)2Cl2* is bound differently on the clean face (Ti to 2 Si and 1 Ti; N to 1 Si (×2)), so the two faces' values are of unlike states."], "run_times": ["a search for a fragment's layers with the learned potential PET-MAD (180 atoms): 5,243 s on 16 vCPUs (AMD EPYC).", "anneals by molecular dynamics, and relaxations with a learned potential, and not DFT (117 atoms): 127 s on one shared H100.", "relaxations with a learned potential, and not DFT, 2 runs (117 to 138 atoms): 2 s each on one shared H100.", "rev-vdW-DF2 relaxation of a slab in our DFT code, 9 runs (117 to 138 atoms): 136 to 1,364 s each on 16 vCPUs (AMD EPYC, Intel Xeon).", "rev-vdW-DF2 single point on a slab in our DFT code, with a search for lower electronic states, 4 runs (117 to 138 atoms): 80 to 831 s each on 16 vCPUs (AMD EPYC, Intel Xeon).", "a search for a fragment's poses with the learned potential PET-MAD (93 atoms): 564 s on 16 vCPUs (AMD EPYC).", "a search for a fragment's poses among spectators with the learned potential PET-MAD (138 atoms): 841 s on 16 vCPUs (AMD EPYC).", "r²SCAN+rVV10 single point on a slab in our DFT code, with a search for lower electronic states, 2 runs (117 to 138 atoms): 165 to 432 s each on 16 vCPUs (AMD EPYC, Intel Xeon).", "optB88-vdW single point on a slab in our DFT code, with a search for lower electronic states, 2 runs (117 to 138 atoms): 66 to 160 s each on 16 vCPUs (AMD EPYC, Intel Xeon).", "RPBE single point on a slab in our DFT code, with a search for lower electronic states, 2 runs (117 to 138 atoms): 57 to 73 s each on 16 vCPUs (AMD EPYC).", "rev-vdW-DF2 force constants of an adsorbate by finite differences in our DFT code, 4 runs (138 atoms): 484 to 1,003 s each on 16 vCPUs (AMD EPYC, Intel Xeon)."]}